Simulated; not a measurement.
{"title": "GeH₃Cl(g) → GeH₃* + Cl*, at an adatom and the nearest rest atom (bare Si and bare Si) on Si(111)-2×2 with adatoms", "sort": "dissociative adsorption", "process": "epitaxy on Si from the vapour, or its doping, pretreatment or contamination", "equation": "GeH₃Cl(g) → GeH₃* + Cl*", "surface": "Si(111)-2×2 with adatoms: one adatom over a second-layer atom (the T4 site) and one rest atom in each 2×2 unit, as a model of the clean face's larger reconstruction. It is clean. The site is an adatom and the nearest rest atom (Si and Si), which are bare. In the equation, * marks a group on the surface.", "molecules": ["chlorogermane"], "series": [{"series": "dissociative adsorption, as the reaction changes (crystal: Si; face: (111)-2×2 with adatoms; cover of the other sites: none; at an adatom and the nearest rest atom (bare Si and bare Si))", "what_changes": "the reaction", "here": "GeH₃Cl(g) → GeH₃* + Cl*"}, {"series": "dissociative adsorption, as the crystal changes (reaction: GeH₃Cl(g) → GeH₃* + Cl*; face: (111)-2×2 with adatoms; cover of the other sites: none; site: an adatom and the nearest rest atom)", "what_changes": "the crystal", "here": "Si, at an adatom and the nearest rest atom (bare Si and bare Si)"}], "method": {"slab": "The slab has 8 atomic layers, and was built at the bulk's r²SCAN+rVV10 lattice constants. Its lowest two layers are held, as is the underside's ending of H. The top's reconstruction and cover were chosen, and weren't tested against others. For this record DFT relaxed all but the 36 held atoms of the slab's 111 (Si₉₉H₁₂), in a periodic cell of 13.31 by 13.31 Å at 60° (1.54 nm²) that is 30 Å high.", "dft": "Plane-wave PAW DFT in our DFT code, with a cutoff of 510 eV (around which the plane waves fade out), a 2×2 mesh of k-points shifted from Γ by 0.5 and 0.5 of a step, Gaussian smearing of 0.02 eV and a dipole correction. Each gas is one molecule in a box, at the same cutoff. Structures were converged on r²SCAN+rVV10's own forces, to 0.03 eV/Å unless a doubt says otherwise, by our optimiser, in which a learned potential only chooses the next point. Each energy is then a single point with a search for lower electronic states, magnetic ones included. The values in HSE06-D3(BJ), rev-vdW-DF2 and RPBE are such single points on r²SCAN+rVV10's structures, and not those methods' own minima or saddles. RPBE has no dispersion term, so can put a state that dispersion binds, as it does a large adsorbed molecule, far too high.", "search": "Paths were searched with the potential PET-MAD (PET-MAD-S 1.6, learned from r²SCAN without spin), with D3(BJ) added. From 4 choices of reacting atoms it relaxed 99 poses with the bonds half made, tried to climb from 10 of them to saddles, and drove the bonds from 10 other starts, and found 7 paths, repeats included. The choices were of these sorts: GeH₃ goes to the Si adatom and Cl to the Si rest atom; GeH₃ goes to the Si rest atom and Cl to the Si adatom. 3 of the lowest paths were then tried in DFT. The record gives one that runs downhill from the gas if there is one, and otherwise the lowest, preferring those without side reactions. Each saddle has a negative curvature in DFT, and was followed down on both sides. A lower path, or another reaction altogether, may exist. Any barrier between the gas and the path's start wasn't searched for in DFT. For the adsorbed gas, DFT also began from a like step's form, with this step's elements put in and relaxed on a learned potential.", "zero_point_terms": "They are harmonic, from the vibrations of 14 atoms at and around the reacting bonds, with all the others held. Each is for r²SCAN+rVV10's own states, and needn't suit a method whose value is between others.", "warnings": "The optimiser's points go through the program's interface for dynamics, which can warn of a trajectory's energy whenever the search jumps to an unrelated structure. A real change of electronic state at a given structure shows against its single point, and is then listed as a doubt."}, "known_errors": ["This sort of step missed our check against measurements. Against 3 measured activation energies of hydrides' and HCl's sticking on Si(001) and Ge(001), with zero-point terms added and the lowest of our mechanisms for each, r²SCAN+rVV10 was off by 0.33 eV on average (98% of their mean size), and too low in each. On the same structures the error was 0.26 eV (77%) in HSE06-D3(BJ), 0.21 eV (62%) in rev-vdW-DF2, 0.19 eV (57%) in RPBE. An apparent activation energy of sticking is only a rough measure of the saddle's energy from the gas.", "In 94 random steps of this kind, a second search with two to four times the tries found a path more than 0.1 eV lower, or one with no barrier, in 6, where barriers averaged 1.0 eV. Six slower ones hadn't ended, and neither search can find a mechanism that wasn't among its routes.", "On our structures, mostly of non-metals, VASP's single points repeated 133 of r²SCAN+rVV10's barriers to 0.008 eV on average (1% of their mean size), and 159 reaction energies to 0.012 eV (1%). A finer k-mesh moved such values by under 0.01 eV on average (under 1%), and by 0.17 eV at most.", "Energies are electronic ones, extrapolated to no smearing, with no zero-point, thermal or entropy terms and no spin–orbit coupling. They hold for this slab and coverage, and the slab's size wasn't varied for this case."], "reacting_bonds": {"site_and_mechanism": "GeH₃ goes to the Si rest atom and Cl to the Si adatom", "bonds_to_form": ["Ge112–Si3", "Cl113–Si110"], "bonds_to_break": ["Ge112–Cl113"]}, "outcome": "One saddle was found on the path.", "values": [{"quantity": "barrier", "definition": "The energy of the saddle less that of the adsorbed complex. The path itself starts 0.16 eV above the latter, and no barrier between those two was calculated. In RPBE, another of the path's saddles or minima gives a larger value, which is the one given.", "eV": {"r²SCAN+rVV10": 0.49, "HSE06-D3(BJ)": 0.53, "rev-vdW-DF2": 0.46, "RPBE": 0.59}, "agreement": "The slab's 3 methods with dispersion span 0.07 eV, or 14% of r²SCAN+rVV10's value.", "zero_point_term_to_add_eV": {"r²SCAN+rVV10": -0.03}}, {"quantity": "saddle's energy from the gas", "definition": "The energy of the saddle less that of the reactants apart. It's negative where the saddle lies below the gas's level.", "eV": {"r²SCAN+rVV10": 0.09, "HSE06-D3(BJ)": 0.0, "rev-vdW-DF2": 0.06, "RPBE": 0.67}, "agreement": "The slab's 3 methods with dispersion span 0.09 eV. RPBE, without dispersion, has the same sign as r²SCAN+rVV10.", "zero_point_term_to_add_eV": {"r²SCAN+rVV10": -0.02}}, {"quantity": "reverse barrier", "definition": "The energy of the saddle less that of the path's end.", "eV": {"r²SCAN+rVV10": 2.6, "HSE06-D3(BJ)": 2.74, "rev-vdW-DF2": 2.34, "RPBE": 2.48}, "agreement": "The slab's 3 methods with dispersion span 0.40 eV, or 15% of r²SCAN+rVV10's value.", "zero_point_term_to_add_eV": {"r²SCAN+rVV10": -0.05}}, {"quantity": "largest rise", "definition": "Each method's own largest rise from one state to a later one, between the reactants and the products, among the states that it calculated. In r²SCAN+rVV10 it's from the adsorbed complex to the saddle.", "eV": {"r²SCAN+rVV10": 0.49, "HSE06-D3(BJ)": 0.53, "rev-vdW-DF2": 0.46, "RPBE": 0.67}, "agreement": "The slab's 3 methods with dispersion span 0.07 eV, or 14% of r²SCAN+rVV10's value.", "zero_point_term_to_add_eV": {"r²SCAN+rVV10": -0.03}}, {"quantity": "adsorption energy", "definition": "The energy of the adsorbed complex less that of the reactants apart. It's negative where the gas binds, before it reacts. Only places near the reacting sites were searched.", "eV": {"r²SCAN+rVV10": -0.4, "HSE06-D3(BJ)": -0.53, "rev-vdW-DF2": -0.41, "RPBE": 0.15}, "agreement": "The slab's 3 methods with dispersion agree on the sign, and span 0.13 eV, or 32% of r²SCAN+rVV10's value. RPBE, without dispersion, has the opposite sign to r²SCAN+rVV10.", "zero_point_term_to_add_eV": {"r²SCAN+rVV10": 0.01}}, {"quantity": "reaction energy", "definition": "The energy of the path's end less that of the reactants apart. It's negative where the step releases energy. The product is the minimum in which this path ends, and may not be the lowest.", "eV": {"r²SCAN+rVV10": -2.51, "HSE06-D3(BJ)": -2.74, "rev-vdW-DF2": -2.29, "RPBE": -1.82}, "agreement": "The slab's 3 methods with dispersion agree on the sign, and span 0.45 eV, or 18% of r²SCAN+rVV10's value. RPBE, without dispersion, has the same sign as r²SCAN+rVV10.", "zero_point_term_to_add_eV": {"r²SCAN+rVV10": 0.03}}], "rate_constants": {"about": "log₁₀ of rates in s⁻¹ over one saddle at one site, by harmonic transition-state theory. Each takes its method's energies, and r²SCAN+rVV10's quantum vibrations of the atoms that the zero-point terms cover, with those under 50 cm⁻¹ raised to that. The spread is that of the methods with dispersion. It isn't the whole error, since tunnelling, other paths, anharmonic motion and the other atoms' entropy are left out. None is given where a barrier is too low for the theory, or from a molecule that the method binds by under 3kT. They haven't been checked against measurements, and aren't rates of growth or etching.", "tables": [{"of": "From the gas over the saddle. It's for a free site and an ideal gas at 1 Torr, and holds while adsorbed molecules mostly desorb again. None is given where they would mostly fill the site.", "rates": [{"celsius": 400, "log10_per_second": {"r²SCAN+rVV10": 1.2, "HSE06-D3(BJ)": 1.9, "rev-vdW-DF2": 1.5, "RPBE": -3.1}, "spread_in_decades": 0.7}, {"celsius": 600, "log10_per_second": {"r²SCAN+rVV10": 1.5, "HSE06-D3(BJ)": 2.1, "rev-vdW-DF2": 1.7, "RPBE": -1.8}, "spread_in_decades": 0.6}, {"celsius": 800, "log10_per_second": {"r²SCAN+rVV10": 1.8, "HSE06-D3(BJ)": 2.2, "rev-vdW-DF2": 2.0, "RPBE": -0.9}, "spread_in_decades": 0.4}, {"celsius": 1000, "log10_per_second": {"r²SCAN+rVV10": 2.0, "HSE06-D3(BJ)": 2.4, "rev-vdW-DF2": 2.1, "RPBE": -0.3}, "spread_in_decades": 0.4}]}, {"of": "From the adsorbed complex over the saddle. The molecule can desorb instead, so this doesn't rank gases by how readily they react. In RPBE another saddle or minimum gives a larger rise, so there the step is probably slower.", "rates": [{"celsius": 400, "log10_per_second": {"r²SCAN+rVV10": 8.6, "HSE06-D3(BJ)": 8.3, "rev-vdW-DF2": 8.8, "RPBE": null}, "spread_in_decades": 0.5}, {"celsius": 600, "log10_per_second": {"r²SCAN+rVV10": 9.4, "HSE06-D3(BJ)": 9.2, "rev-vdW-DF2": 9.6, "RPBE": null}, "spread_in_decades": 0.4}, {"celsius": 800, "log10_per_second": {"r²SCAN+rVV10": 9.9, "HSE06-D3(BJ)": 9.7, "rev-vdW-DF2": 10.0, "RPBE": null}, "spread_in_decades": 0.3}, {"celsius": 1000, "log10_per_second": {"r²SCAN+rVV10": 10.2, "HSE06-D3(BJ)": 10.1, "rev-vdW-DF2": 10.4, "RPBE": null}, "spread_in_decades": 0.3}]}, {"of": "Backwards from the path's end over the saddle.", "rates": [{"celsius": 400, "log10_per_second": {"r²SCAN+rVV10": -6.4, "HSE06-D3(BJ)": -7.4, "rev-vdW-DF2": -4.5, "RPBE": -5.6}, "spread_in_decades": 2.9}, {"celsius": 600, "log10_per_second": {"r²SCAN+rVV10": -2.0, "HSE06-D3(BJ)": -2.8, "rev-vdW-DF2": -0.5, "RPBE": -1.3}, "spread_in_decades": 2.3}, {"celsius": 800, "log10_per_second": {"r²SCAN+rVV10": 0.8, "HSE06-D3(BJ)": 0.1, "rev-vdW-DF2": 2.0, "RPBE": 1.3}, "spread_in_decades": 1.9}, {"celsius": 1000, "log10_per_second": {"r²SCAN+rVV10": 2.7, "HSE06-D3(BJ)": 2.1, "rev-vdW-DF2": 3.7, "RPBE": 3.1}, "spread_in_decades": 1.6}]}]}, "states": {"about": "All of these are r²SCAN+rVV10's, unless a key names another method. An atom's number is its place in the cell, and a bonded neighbour is any atom within about 1.3 times the sum of the covalent radii, which at a saddle can be a mere contact. Energies count from the surface before the step, with any arriving gas far away. An imaginary wavenumber is from DFT's curvature along a direction that the optimiser's model gave, so its size is a lower limit. Stiff vibrations are the harmonic ones above 1300 cm⁻¹, of the atoms around the reacting bonds alone. Bader's charges are left out where their basins were doubtful, and on a slab with covalent bonds between like atoms, where their signs can mislead. Löwdin's are on another scale, and are too positive by the electrons that their orbitals miss, as their mean shows. A slab's gap and edges are those of the whole thin slab at its k-points, surface states and underside included, so they aren't the material's own. Those points omit Γ, so they can overstate even the slab's gap, and serve only to compare states. Where a molecule has no bound empty level, its LUMO is a state of its box. The dipole is the whole cell's, and is positive where its positive end is on top.", "in_order": [{"state": "the surface before the step", "is": "a minimum", "bonded_neighbours_Å": {"Si3": "Si15 2.35, Si17 2.35, Si14 2.35", "Si110": "Si16 2.40, Si2 2.46, Si4 2.47, Si6 2.47"}, "loewdin_charges_e": {"Si3": -0.18, "Si110": 0.15, "mean of all atoms": 0.04}, "gap_eV": {"r²SCAN+rVV10": 0.8, "HSE06-D3(BJ)": 1.12}, "band_edges_from_the_vacuum_eV": {"r²SCAN+rVV10": {"highest_filled": -5.12, "lowest_empty": -4.32}, "HSE06-D3(BJ)": {"highest_filled": -5.25, "lowest_empty": -4.12}}, "dipole_e_Å": -0.23}, {"state": "the arriving gas", "is": "a molecule of GeH₃Cl", "lengths_Å": {"Ge112–Cl113": 2.16}, "stiff_vibrations_per_cm": [2168, 2184, 2184], "bonded_neighbours_Å": {"Ge112": "H114 1.52, H116 1.52, H115 1.52, Cl113 2.16", "Cl113": "Ge112 2.16"}, "loewdin_charges_e": {"Ge112": 0.65, "Cl113": -0.29, "mean of all atoms": 0.05}, "homo_lumo_gap_eV": {"r²SCAN+rVV10": 6.65, "HSE06-D3(BJ)": 7.32}}, {"state": "the adsorbed complex", "is": "a minimum off the path, the lowest that was found with the gas whole, which may lie at another site", "energy_eV": -0.4, "lengths_Å": {"Ge112–Cl113": 2.17, "Cl113–Si9": 3.59, "Cl113–Si7": 3.63}, "stiff_vibrations_per_cm": [2155, 2178, 2185], "bonded_neighbours_Å": {"Si7": "Si19 2.40, Si21 2.40, Si17 2.40, Si111 2.46", "Si9": "Si23 2.39, Si20 2.40, Si21 2.40, Si109 2.46", "Ge112": "H114 1.52, H116 1.52, H115 1.52, Cl113 2.17", "Cl113": "Ge112 2.17"}, "loewdin_charges_e": {"Si7": 0.08, "Si9": 0.08, "Ge112": 0.63, "Cl113": -0.27, "mean of all atoms": 0.04}, "gap_eV": {"r²SCAN+rVV10": 0.8, "HSE06-D3(BJ)": 1.12}, "dipole_e_Å": 0.01}, {"state": "the path's start", "is": "a minimum", "energy_eV": -0.24, "lengths_Å": {"Ge112–Si3": 3.83, "Cl113–Si110": 3.52, "Ge112–Cl113": 2.17}, "stiff_vibrations_per_cm": [2149, 2176, 2187], "bonded_neighbours_Å": {"Si3": "Si15 2.35, Si14 2.35, Si17 2.35", "Si110": "Si16 2.41, Si2 2.46, Si6 2.46, Si4 2.47", "Ge112": "H114 1.52, H116 1.52, H115 1.52, Cl113 2.17", "Cl113": "Ge112 2.17"}, "loewdin_charges_e": {"Si3": -0.19, "Si110": 0.17, "Ge112": 0.63, "Cl113": -0.28, "mean of all atoms": 0.04}, "gap_eV": {"r²SCAN+rVV10": 0.78, "HSE06-D3(BJ)": 1.11}, "dipole_e_Å": -0.14}, {"state": "the saddle", "is": "a saddle", "energy_eV": 0.09, "lengths_Å": {"Ge112–Si3": 2.77, "Cl113–Si110": 3.04, "Ge112–Cl113": 2.33}, "angles_deg": {"Cl113–Ge112–Si3": 79, "Ge112–Cl113–Si110": 148}, "imaginary_wavenumber_per_cm": 146, "stiff_vibrations_per_cm": [2004, 2057, 2058], "bonded_neighbours_Å": {"Si3": "Si15 2.34, Si17 2.34, Si14 2.34, Ge112 2.77", "Si110": "Si16 2.44, Si2 2.45, Si6 2.45, Si4 2.49", "Ge112": "H116 1.54, H114 1.54, H115 1.54, Cl113 2.33, Si3 2.77", "Cl113": "Ge112 2.33"}, "loewdin_charges_e": {"Si3": -0.05, "Si110": 0.21, "Ge112": 0.49, "Cl113": -0.34, "mean of all atoms": 0.04}, "gap_eV": {"r²SCAN+rVV10": 0.64, "HSE06-D3(BJ)": 0.95}, "dipole_e_Å": -0.48}, {"state": "the path's end", "is": "a minimum", "energy_eV": -2.51, "lengths_Å": {"Ge112–Si3": 2.38, "Cl113–Si110": 2.07, "Ge112–Cl113": 4.61}, "stiff_vibrations_per_cm": [2116, 2128, 2144], "bonded_neighbours_Å": {"Si3": "Si15 2.34, Si17 2.34, Si14 2.34, Ge112 2.38", "Si110": "Cl113 2.07, Si4 2.45, Si2 2.46, Si6 2.46, Si16 2.64", "Ge112": "H115 1.52, H116 1.53, H114 1.53, Si3 2.38", "Cl113": "Si110 2.07"}, "loewdin_charges_e": {"Si3": 0.05, "Si110": 0.4, "Ge112": 0.26, "Cl113": -0.22, "mean of all atoms": 0.04}, "gap_eV": {"r²SCAN+rVV10": 0.71, "HSE06-D3(BJ)": 1.02}, "dipole_e_Å": -0.28}]}, "structures": {"about": "Positions in Å of the reacting groups and the atoms that hold them, with the vacuum along +z. The slab is periodic in its plane, so two bonded atoms may be printed a cell apart. The minima and saddles are r²SCAN+rVV10's.", "the path's start": "Si2 8.93 0.10 17.58; Si3 5.54 1.92 18.16; Si4 12.09 1.92 17.57; Si6 8.93 3.75 17.58; Si14 6.59 0.13 17.06; Si15 3.47 1.93 17.05; Si16 9.98 1.93 16.44; Si17 6.58 3.72 17.06; Si110 9.98 1.92 18.85; Ge112 5.59 1.91 21.99; Cl113 7.71 1.86 21.54; H114 4.97 0.66 21.39; H115 5.52 1.92 23.51; H116 5.03 3.19 21.39", "the saddle": "Si2 8.95 0.10 17.58; Si3 5.52 1.92 17.98; Si4 12.07 1.92 17.60; Si6 8.94 3.75 17.58; Si14 6.61 0.07 17.05; Si15 3.40 1.93 17.01; Si16 9.98 1.93 16.44; Si17 6.61 3.77 17.05; Si110 9.94 1.92 18.88; Ge112 5.11 1.93 20.72; Cl113 7.44 1.92 20.60; H114 4.32 0.65 20.41; H115 5.26 1.93 22.25; H116 4.33 3.22 20.41", "the path's end": "Si2 9.01 0.17 17.65; Si3 5.55 1.92 17.78; Si4 12.01 1.92 17.64; Si6 9.00 3.68 17.65; Si14 6.68 0.02 17.03; Si15 3.34 1.92 17.01; Si16 9.99 1.92 16.41; Si17 6.68 3.82 17.03; Si110 10.00 1.92 19.05; Ge112 5.51 1.92 20.16; Cl113 10.02 1.93 21.13; H114 4.68 0.74 20.65; H115 6.92 1.80 20.72; H116 4.88 3.21 20.66"}, "run_times": ["relaxations with the learned potential PET-MAD and D3(BJ) (111 atoms): 31 s on 8 vCPUs (AMD EPYC).", "search for the step's paths with the learned potential PET-MAD and D3(BJ) (116 atoms): 1,656 s on 16 vCPUs (AMD EPYC).", "r²SCAN+rVV10 relaxation in our DFT code, with the learned potential PET-MAD choosing the steps, 6 runs (111 to 116 atoms): 46 to 433 s each on 16 vCPUs (AMD EPYC, AMD EPYC 9755, Intel Xeon).", "r²SCAN+rVV10 single point in our DFT code, with a search for lower electronic states, 9 runs (111 to 116 atoms): 126 to 845 s each on 16 vCPUs (AMD EPYC, AMD EPYC 9755, Intel Xeon).", "r²SCAN+rVV10 relaxation of a molecule in our DFT code, with the learned potential PET-MAD choosing the steps (5 atoms): 51 s on 8 vCPUs (Intel Xeon).", "r²SCAN+rVV10 single point of a molecule in our DFT code, with a search for lower electronic states (5 atoms): 28 s on 8 vCPUs (AMD EPYC).", "r²SCAN+rVV10 search for saddles and their ends in our DFT code, with the learned potential PET-MAD choosing the steps (116 atoms): 1,802 s on 16 vCPUs (Intel Xeon).", "rev-vdW-DF2 single point of a molecule in our DFT code, with a search for lower electronic states (5 atoms): 19 s on 8 vCPUs (AMD EPYC).", "RPBE single point of a molecule in our DFT code, with a search for lower electronic states (5 atoms): 12 s on 8 vCPUs (AMD EPYC).", "HSE06-D3(BJ) single point of a molecule in our DFT code, with a search for lower electronic states (5 atoms): 21 s on 8 vCPUs (AMD EPYC).", "rev-vdW-DF2 single point in our DFT code, with a search for lower electronic states (111 atoms): 88 s on 16 vCPUs (AMD EPYC).", "RPBE single point in our DFT code, with a search for lower electronic states (111 atoms): 73 s on 16 vCPUs (AMD EPYC).", "HSE06-D3(BJ) single point in our DFT code, with a search for lower electronic states (111 atoms): 20 s on one H200.", "rev-vdW-DF2 single points on 4 structures in our DFT code, with a search for lower electronic states (116 atoms): 1,072 s on 16 vCPUs (AMD EPYC 9755).", "RPBE single points on 4 structures in our DFT code, with a search for lower electronic states (116 atoms): 529 s on 16 vCPUs (Intel Xeon 6975P-C).", "HSE06-D3(BJ) single points on 4 structures in our DFT code, with a search for lower electronic states (116 atoms): 74 s on one H100.", "r²SCAN+rVV10 force constants by finite differences in our DFT code, 5 runs (111 to 116 atoms): 598 to 2,286 s each on 16 vCPUs (AMD EPYC, AMD EPYC 9755).", "r²SCAN+rVV10 force constants by finite differences in our DFT code (5 atoms): 81 s on 8 vCPUs (AMD EPYC).", "search for paths from the adsorbed complex with the learned potential PET-MAD and D3(BJ) (116 atoms): 2,911 s on 8 vCPUs (AMD EPYC 9755).", "r²SCAN+rVV10 search for a saddle in our DFT code, with the learned potential PET-MAD choosing the steps (116 atoms): 382 s on 16 vCPUs (Intel Xeon 6975P-C)."]}